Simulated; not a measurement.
{"formula": "YAg6Al6", "space_group": "Immm", "property": "relaxed structure and formation energy", "method": {"name": "r²SCAN", "program": "dft", "known_error": "On alloys and other crystals with few anions or none in our tests, it missed measured formation enthalpies by 0.05 eV per atom and volumes by 1.5% on average. Its competing phases and elements may have used any of our builds. Put on one zero, their energies agreed within 0.13 meV per atom in nine of ten, but about one magnetic run in fifty ended in another state."}, "notes": ["A learned potential took the relaxation's first steps, and DFT finished it. No distortion of lower symmetry was looked for, except any that an order of spins or orbitals brings, so the crystal may be unstable against one.", "The hull is built from a list of measured and predicted phases of these elements, in the same method. Most of those were relaxed by a learned potential and then loosely by DFT, which in a few left the potential's cell as it was.", "In our tests the cohesive energies of 22 transition metals missed by 0.4 eV per atom on average, and a compound carries its elements' errors in proportion.", "The states at the Fermi level are averaged over about 0.1 eV.", "A label such as Ag1 counts that element's sites, in the structure's order.", "The formation energy is relative to hcp Y (ferromagnetic in r²SCAN, unlike the real metal; the moments lower that metal by about 40 meV per Y atom), fcc Ag and fcc Al."], "caution": "Some of these results are doubtful; see the notes after them.", "values": {"formation_energy_eV_per_atom": -0.178, "energy_above_hull_meV_per_atom": 23, "cohesive_energy_eV_per_atom": 3.48, "band_gap_eV": 0.0, "states_at_fermi_level_per_eV_per_atom": 0.25, "unenhanced_sommerfeld_coefficient_mJ_per_K2_per_mol_of_atoms": 0.58, "density_g_per_cm3": 6.5, "volume_Å3_per_atom": 17.65, "magnetic_order": "none", "dimensions_of_bonding": 3, "is_polar": false, "nearest_neighbours_Å": {"Ag–Al": 2.65, "Al–Al": 2.68, "Ag–Ag": 2.73, "Y–Al": 3.17}, "neighbours": {"Y": "8 Al (2 at 3.17, 2 at 3.30 and 4 at 3.42 Å) and 12 Ag (4 at 3.31 and 8 at 3.51 Å)", "Ag1": "4 Ag at 2.73 Å, 6 Al (2 at 2.76, 2 at 2.98 and 2 at 3.04 Å) and 2 Y at 3.31 Å", "Ag2": "6 Al (2 at 2.65, 2 at 2.81 and 2 at 2.85 Å), 4 Ag (2 at 2.73 and 2 at 2.74 Å) and 2 Y at 3.51 Å [icosahedron]", "Al1": "3 Al (1 at 2.68 and 2 at 2.92 Å), 6 Ag (4 at 2.85 and 2 at 3.04 Å) and 1 Y at 3.17 Å", "Al2": "3 Al (1 at 2.70 and 2 at 3.01 Å), 6 Ag (4 at 2.81 and 2 at 2.98 Å) and 1 Y at 3.30 Å", "Al3": "6 Ag (4 at 2.65 and 2 at 2.76 Å), 4 Al (2 at 2.92 and 2 at 3.01 Å) and 2 Y at 3.42 Å [distorted icosahedron]"}, "lowest_mixture_of_other_formulas": [{"formula": "YAg7Al5", "space_group": "Imm2", "share_of_atoms": 0.8, "formation_energy_eV_per_atom": -0.209, "structure_is_from": "OQMD"}, {"formula": "Al", "share_of_atoms": 0.108}, {"formula": "YAg2Al3", "space_group": "P6/mmm", "share_of_atoms": 0.092, "formation_energy_eV_per_atom": -0.36, "structure_is_by_analogy": true}], "energy_above_that_mixture_meV_per_atom": 23}, "structure": {"cell": {"a": 5.482, "b": 9.012, "c": 9.29}, "sites": [["Y", "2a", 0, 0, 0], ["Ag", "4h", 0, 0.295, 0.5], ["Ag", "8k", 0.25, 0.25, 0.25], ["Al", "4g", 0, 0.3515, 0], ["Al", "4i", 0, 0, 0.3549], ["Al", "4j", 0.5, 0, 0.2205]], "relaxed_in": "r²SCAN", "before_relaxation": {"source": "a guess, made by putting other elements into another crystal's structure, and relaxing or resizing it with learned potentials", "space_group": "Immm", "cell": {"a": 5.51, "b": 9.034, "c": 9.301}, "sites": [["Y", "2a", 0, 0, 0], ["Ag", "4h", 0, 0.3101, 0.5], ["Ag", "8k", 0.25, 0.25, 0.25], ["Al", "4g", 0, 0.3502, 0], ["Al", "4i", 0, 0, 0.3564], ["Al", "4j", 0.5, 0, 0.226]]}}, "notes_on_the_results": {"notes": ["Another structure of this formula, one from Alexandria in space group Immm too but with its atoms arranged differently, lies 14 meV per atom below the crystal. That structure has a formation energy of −0.192 eV per atom and 17.3 Å³ per atom, and is listed with 13 atoms in its primitive cell. On its own mesh of k-points, that structure's gap is zero in r²SCAN.", "No lower state came from starting with parallel spins."]}, "run_times": {"relaxation_and_ground_state": ["The learned potential PET-MAD, first guess at the structure, which DFT may not use (13 atoms): 9 s on 4 vCPUs (Intel Xeon).", "r²SCAN single point, 4 runs (13 atoms): from 10 s (160 k-points, light settings) to 27 s (160 k-points, spin-polarised, light settings) on 4 vCPUs (Intel Xeon), summing to 76 s.", "r²SCAN single point (13 atoms, 384 k-points): 14 s on 16 vCPUs (Intel Xeon).", "r²SCAN relaxation, 2 runs (13 atoms, 5 steps): 14 s (160 k-points) and 20 s (384 k-points) on 16 vCPUs (Intel Xeon).", "r²SCAN single point with band energies (13 atoms, 180 k-points, bands at 182 k-points): 16 s on 16 vCPUs (Intel Xeon).", "Together these used 23 vCPU-minutes."]}}